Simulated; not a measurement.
{"formula": "CoTiF6", "space_group": "R-3", "property": "band gap", "method": {"name": "HSE06, without phonons or spin–orbit coupling", "program": "dft", "known_error": "In our tests on 44 magnetic insulators of 3d metals, HSE06 missed the measured gap, mostly an edge of absorption, by 0.7 eV on average, and was usually too wide."}, "notes": ["Whether the gap is direct is judged in the zone of the magnetic cell, which is twice as large as the crystal's primitive cell and folds its bands.", "Excitations within a partly filled d shell can absorb light far below this gap.", "The remaining notes are on the crystal's structure and ground state.", "r²SCAN+U can choose the wrong magnetic order, or give one to a crystal that really has none."], "values": {"band_gap_eV": 3.94, "gap_type": "indirect, but nearly direct", "least_direct_gap_eV": 3.96, "sizes_of_the_largest_moments_within_atomic_spheres_μB": {"Co": 2.67}}, "structure": {"cell": {"a": 5.193, "c": 13.442}, "sites": [["Co", "3a", 0, 0, 0], ["Ti", "3b", 0, 0, 0.5], ["F", "18f", 0.0161, 0.4011, 0.2472]], "relaxed_in": "r²SCAN+U (U = 2.3 eV on Co and 1.4 eV on Ti)", "starting_structure": "a calculated one, made by putting other elements into a structure from the Materials Project or the Crystallography Open Database and relaxing it with the learned potential PET-OMat"}, "ground_state": {"method": "r²SCAN+U", "program": "dft", "energy_above_hull_meV_per_atom": 0, "band_gap_eV": 3.04, "magnetic_order": "antiferromagnetic"}, "run_times": {"this_property": ["HSE06 single point with band energies (16 atoms, 24 k-points, bands at 4 k-points, spin-polarised): 43 s on 16 vCPUs (AMD EPYC)."]}}